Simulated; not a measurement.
{"formula": "Sr4SbNTe", "space_group": "Cmcm", "property": "electronic permittivity and Born charges", "method": {"name": "HSE06 perturbation theory, with the ions held, on the structure from r²SCAN+rVV10", "program": "dft", "known_error": "In our tests of HSE06 on 19 crystals without moments, the electronic permittivity was typically 2% from the measured one, and at worst 35% too low."}, "notes": ["The indices and the reflectance, at normal incidence, hold well below the gap and above the vibrations, and the polarisability is by Clausius and Mossotti's relation. A single permittivity is a mean over directions, and the single index and the reflectance follow from the mean electronic permittivity. The principal indices are listed lowest first, and the birefringence is their spread.", "Tensors have x along a and y in the plane of a and b, and a Born tensor is that of the atom at its site's listed position, with a row for each direction of the field. An element's sites are numbered in the structure's order.", "The structure's stability wasn't tested in HSE06.", "The values leave out spin–orbit coupling.", "The remaining notes are on the crystal's structure and ground state.", "Without spin–orbit coupling, a narrow gap in r²SCAN+rVV10 of a compound of Sb, Te, Hg or Tl can be too wide as well as too narrow."], "caution": "Some of these results are doubtful; see the notes after them.", "structure": {"cell": {"a": 7.178, "b": 16.815, "c": 7.179}, "sites": [["Sr", "4c", 0, 0.0883, 0.25], ["Sr", "4c", 0, 0.4061, 0.25], ["Sr", "8d", 0.25, 0.25, 0], ["Sb", "4c", 0, 0.89, 0.25], ["N", "4c", 0, 0.253, 0.25], ["Te", "4c", 0, 0.6083, 0.25]], "relaxed_in": "r²SCAN+rVV10", "starting_structure": "a calculated one from the Alexandria database"}, "values": {"electronic_permittivity": 6.66, "refractive_index": 2.58, "principal_refractive_indices": [2.531, 2.604, 2.607], "birefringence": 0.076, "reflectance_below_the_gap": 0.195, "electronic_polarisability_Å3_per_formula_unit": 33.8, "electronic_permittivity_tensor": [[6.78, 0, 0], [0, 6.41, 0], [0, 0, 6.8]], "born_charges_e": [{"site": "Sr1", "mean": 2.43, "tensor": [[2.11, 0, 0], [0, 2.63, 0], [0, 0, 2.55]]}, {"site": "Sr2", "mean": 2.47, "tensor": [[2.63, 0, 0], [0, 2.58, 0], [0, 0, 2.22]]}, {"site": "Sr3", "mean": 2.3, "tensor": [[2.52, 0.11, 0.05], [0.13, 1.86, 0.11], [0.04, 0.16, 2.52]]}, {"site": "Sb", "mean": -3.0, "tensor": [[-3.02, 0, 0], [0, -2.87, 0], [0, 0, -3.11]]}, {"site": "N", "mean": -4.0, "tensor": [[-4.15, 0, 0], [0, -3.71, 0], [0, 0, -4.15]]}, {"site": "Te", "mean": -2.5, "tensor": [[-2.61, 0, 0], [0, -2.35, 0], [0, 0, -2.55]]}]}, "ground_state": {"method": "r²SCAN+rVV10", "program": "dft", "energy_above_hull_meV_per_atom": 26, "magnetic_order": "none"}, "notes_on_the_results": {"notes": ["Those differ slightly, which adds to the error of any difference between the runs, and can by itself fail a check.", "The field's k-mesh was a little too coarse. So HSE06's response is corrected by two thirds of the change that r²SCAN shows from that mesh to a converged one, since HSE06's electronic permittivity changed by about that share in our tests. Uncorrected, the mean electronic permittivity is 6.52.", "Where the gap without exact exchange is narrow or closed, as it is here, HSE06's electronic permittivity can be far off."]}, "run_times": {"this_property": ["HSE06 single point (14 atoms, 3×3×3 k-mesh): 25 s on 16 vCPUs (AMD EPYC).", "HSE06 DFPT permittivity and Born charges with their ground state (14 atoms, 3×3×3 k-mesh): 14 min on 32 vCPUs (AMD EPYC).", "r²SCAN DFPT permittivity and Born charges with their ground state (14 atoms, 3×3×3 k-mesh): 2.1 min on 16 vCPUs (Intel Xeon).", "r²SCAN DFPT permittivity and Born charges with their ground state (14 atoms, 75 k-points, 6×6×6 k-mesh for the density and further k-points of its own for the field's response): 2.5 min on 16 vCPUs (AMD EPYC).", "Together these used 9.0 vCPU-hours."]}}